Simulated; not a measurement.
{"formula": "MgCd5P2Cl6", "space_group": "P-3m1", "property": "spin–orbit splittings at the band edges", "method": {"name": "r²SCAN with spin–orbit coupling", "program": "dft", "known_error": "In our tests on 11 semiconductors with no atom heavier than tellurium, r²SCAN's split-off energies were typically 5% under the measured ones (in Carrier and Wei, arXiv:cond-mat/0403409), while its gaps are usually too narrow, and its spin splittings have had only one test against measurement (Sakano et al., arXiv:1205.3005)."}, "notes": ["The bands, and so the gap, were made self-consistent with spin–orbit coupling, with no atom moved.", "The crystal has an inversion, which with time reversal keeps every level twofold, so no band's spins are split.", "The remaining notes are on the crystal's structure and ground state.", "The gap in r²SCAN+rVV10 is typically 20 to 30% too narrow, by our tests."], "structure": {"cell": {"a": 7.522, "c": 7.109}, "sites": [["Mg", "1a", 0, 0, 0], ["Cd", "2d", "1/3", "2/3", 0.0035], ["Cd", "3f", 0.5, 0, 0.5], ["P", "2d", "1/3", "2/3", 0.348], ["Cl", "6i", 0.1641, 0.8359, 0.8072]], "relaxed_in": "r²SCAN+rVV10", "starting_structure": "a calculated one, made by putting other elements into a structure from the Materials Project or the Crystallography Open Database and relaxing it with the learned potential PET-OMat"}, "values": {"r²SCAN_gap_without_the_coupling_eV": 2.72, "r²SCAN_gap_with_the_coupling_eV": 2.73, "valence_top_at": "L", "conduction_bottom_at": "Γ", "valence_spin_splitting_meV": 0, "valence_spin_splitting_coefficient_α_eV_Å": 0, "conduction_spin_splitting_meV": 0, "conduction_spin_splitting_coefficient_α_eV_Å": 0}, "ground_state": {"method": "r²SCAN+rVV10", "program": "dft", "energy_above_hull_meV_per_atom": 13, "magnetic_order": "none"}, "notes_on_the_results": {"notes": ["Without the coupling, neither edge is a threefold level that lies clear of the other bands, so no split-off energy is given."]}, "run_times": {"this_property": ["r²SCAN single point, 2 runs (14 atoms): 9 s (36 k-points) and 19 s (150 k-points) on 4 vCPUs (Intel Xeon 6975P-C).", "r²SCAN single point with band energies, 2 runs (14 atoms, 36 k-points): 16 s (bands at 22 k-points) and 29 s (bands at 40 k-points) on 4 vCPUs (Intel Xeon).", "r²SCAN+SOC single point with band energies (14 atoms, 36 k-points, with a search for the band edges over many further k-points): 11 s on 16 vCPUs (Intel Xeon).", "Together these used 7.8 vCPU-minutes."]}}